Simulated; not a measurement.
{"film": "amorphous Y₂Si₂O₇", "guest": "Ca", "method": "Plane-wave PAW DFT in our DFT code, at Γ, in fixed periodic cells with one added atom of the guest. Many starts were proposed by a learned potential, and r²SCAN found every structure here, with a cutoff of 330 eV, coarse grids and a held total spin. Energies are single points at those structures, with a free spin and the program's search for lower electronic states, in r²SCAN, r²SCAN+rVV10 and PBEsol at 570 eV, and in HSE06 and DD-PBE0 at 510 eV. (The cutoffs are smooth, and the program's warnings quote their upper ends, 10% higher.) Another method may prefer another site, spin or path than r²SCAN's. DD-PBE0 is PBE0 with 1/ε∞ of exact exchange, here 0.32. A full shell with a wide gap was tested for a magnetic state only in r²SCAN. There is no spin–orbit coupling, and no thermal or zero-point term. A cell's highest filled and lowest empty Kohn–Sham levels are given where they lie at the guest, shifted for its images, which can put them outside the gap.", "cells": "The film is modelled by 5 periodic cells, with no surface, which were chosen from 8 for a low energy and a wide gap. They were quenched from the melt, with springs to keep hot anions from pairing: 5 by the learned potential NEP89, under 1 GPa, at a median of about 9 K/ps. The learned potential PET-MAD-S 1.6 then annealed each briefly and kept whichever of 210 or more local disturbances lowered it, and r²SCAN+rVV10 relaxed it to zero stress. This record uses 2 of them.", "check_against_measurements": "We found no measured energy of solution or charge level to check these against. Ten ions' bonds in silica, two silicate glasses and As₂Se₃ were a mean of 3.7% from those in X-ray absorption, and mostly too long, which missed our mark of 3%. The measured ions have compensating charges nearby, which these lack, and six are in a glass of another composition.", "known_errors": "Cells scatter by a median 0.14 eV, and in 10 trials another seed's first search moved the stablest energy by a mean of 0.15 eV (each about 6% of a typical one), and at worst by 0.65 eV. In cells four times as large, 9 energies at charge +1 moved by a mean of 0.02 eV (about 1%), 16 at +2 by 0.10 eV (2%), and 10 at higher charges by 0.25 eV (5%), and at worst by 0.53 eV. About a tenth of charged sites have a potential that is centred away from the guest, and can be further off. VASP's r²SCAN, at the same structures, differed from 21 energies of solution by a mean of 0.04 eV (1.5%). A search twice as hard found a site over 0.1 eV lower for 16 of 81 charges, and ended that much higher for 3. Real films have rarer and deeper sites, and other defects, than a few small cells do, and their density may differ.", "film_alone": {"atoms_in_a_cell": {"O": 70, "Si": 20, "Y": 20}, "density_g_per_cm3": 4.04, "r²SCAN_permittivity_at_Γ_as_a_median_of_three_cells": {"static": 10.99, "optical": 3.09}, "gap_at_Γ_eV": {"r²SCAN": 4.9, "r²SCAN+rVV10": 4.79, "PBEsol": 4.26, "HSE06": 6.02, "DD-PBE0": 7.46}}, "definitions": "An energy of solution is that of moving one atom from its own crystal (fcc Ca, relaxed in each semilocal method on a dense mesh), or from the vacuum, to the lowest site found in a cell. Any electrons go to or from the middle of that method's gap. A real contact sets another Fermi level, and each eV higher adds the charge × 1 eV, so a negative energy needn't mean that the metal dissolves. A charge is the whole cell's, and needn't be the guest's oxidation state. Its images are corrected by Kumagai and Oba's scheme. Charges from 0 to +2 were tried. A learned potential relaxed over 100 starts in a cell, in its voids and its bonds, and at each charge r²SCAN relaxed the lowest few and some others. In cell 1 r²SCAN also started from low sites found there for Ag, Ir and Mo. In cell 2 r²SCAN also started from low sites found there for Rh, Ru and Co. The guest replaces no atom, so a slow reaction with the film could end lower. A charge has values only if r²SCAN leaves no loose electron, hole or spin in the film in at least half of the cells, though the film's own bonds may take up or give a pair of electrons. A level under 0 or over the gap lies in a band. Two of the film's atoms count as bonded up to 0.33 Å over their covalent radii's sum, unless both are Si, Ge, B or P and they share two or more N, O or C neighbours. A bond is listed as broken or made only if their distance also changes by over 0.5 Å, and a metal's contacts with metals, Si or Ge aren't listed.", "stablest_charge_at_mid-gap": {"r²SCAN": "+2", "r²SCAN+rVV10": "+2", "PBEsol": "+2", "HSE06": "+2", "DD-PBE0": "+2"}, "its_mean_energy_of_solution_eV": {"from_its_crystal": {"r²SCAN": -4.71, "r²SCAN+rVV10": -4.99, "PBEsol": -4.53}, "from_the_free_atom": {"r²SCAN": -6.82, "r²SCAN+rVV10": -7.23, "PBEsol": -6.63, "HSE06": -6.79, "DD-PBE0": -7.1}}, "mean_charge_levels_over_the_valence_edge_eV": {"r²SCAN": {"+2/0": 4.11}, "r²SCAN+rVV10": {"+2/0": 4.08}, "PBEsol": {"+2/0": 3.69}, "HSE06": {"+2/0": 5.0}, "DD-PBE0": {"+2/0": 5.87}}, "methods_agree_on": {"the_stablest_charge": true, "the_sign_from_its_crystal": true, "the_sign_from_the_free_atom": true}, "by_charge": {"0": {"mean_from_its_crystal_eV": {"r²SCAN": -1.38, "r²SCAN+rVV10": -1.62, "PBEsol": -1.42}, "mean_from_the_free_atom_eV": {"r²SCAN": -3.49, "r²SCAN+rVV10": -3.86, "PBEsol": -3.52, "HSE06": -2.81, "DD-PBE0": -2.81}, "r²SCAN_lowest_sites": {"cell 1": {"from_its_crystal_eV": -1.21, "film's_bonds_changed": {"broken": {"Y–O": 1, "Si–O": 1}, "made": {"Y–O": 1}}, "neighbours_Å": "O 2.23, O 2.39, O 2.41, O 2.43, O 2.49, O 2.53, O 3.01", "guest's_Bader_charge_e": 1.62, "cell's_moment_μB": 0, "atoms_within_3.6_Å_of_the_guest_xyz": "O -1.93 1.11 0.11; O 0.44 1.24 -2.00; O 0.44 -0.70 2.26; O 2.32 0.67 0.24; O 0.35 2.25 1.00; O 0.91 -1.41 -1.89; O -1.88 -0.38 -2.32; Si 1.95 1.88 1.41; Y 2.70 -0.08 -1.83; Si -0.06 -2.20 2.42; Si -2.57 1.62 1.49; Y -2.11 1.82 -1.97; O -2.14 0.65 2.69; O 0.71 -3.18 1.32"}, "cell 2": {"from_its_crystal_eV": -1.55, "film's_bonds_changed": {"broken": {"Y–O": 9, "Si–O": 4}, "made": {"Y–O": 13, "Si–O": 2, "Si–Si": 1}}, "neighbours_Å": "O 2.26, O 2.29, O 2.44, O 2.44, O 2.52, O 2.69, O 2.85, O 2.96", "guest's_Bader_charge_e": 1.62, "cell's_moment_μB": 0, "atoms_within_3.6_Å_of_the_guest_xyz": "O 0.01 -2.10 -0.84; O -2.03 -0.48 -0.96; O -1.15 2.06 -0.62; O 1.51 1.32 1.39; O -1.57 -1.31 1.48; O 1.42 2.02 -1.07; O 1.47 -1.55 1.89; Si -2.75 -0.88 0.45; O 2.52 -0.89 -1.28; Si 2.42 2.01 0.27; Si 0.05 2.94 -1.35; O -1.53 1.71 2.36; Si -0.14 -2.17 -2.49; Y -0.19 -3.24 1.12"}}}, "+2": {"mean_from_its_crystal_eV": {"r²SCAN": -4.71, "r²SCAN+rVV10": -4.99, "PBEsol": -4.53}, "mean_from_the_free_atom_eV": {"r²SCAN": -6.82, "r²SCAN+rVV10": -7.23, "PBEsol": -6.63, "HSE06": -6.79, "DD-PBE0": -7.1}, "r²SCAN_lowest_sites": {"cell 1": {"from_its_crystal_eV": -4.38, "charge_correction_in_that_eV": 0.46, "film's_bonds_changed": {"broken": {"Y–O": 16, "Si–O": 1}, "made": {"Y–O": 11, "Si–O": 1}}, "neighbours_Å": "O 2.27, O 2.30, O 2.38, O 2.50, O 2.74, O 2.77, O 2.77", "guest's_Bader_charge_e": 1.65, "cell's_moment_μB": 0, "atoms_within_3.6_Å_of_the_guest_xyz": "O 1.33 -1.13 -1.45; O -2.09 -0.32 0.91; O 1.79 -0.72 1.39; O -0.02 1.99 -1.52; O 0.32 2.56 0.92; O -0.27 -2.74 0.31; O -0.16 0.36 2.74; Si 0.93 -0.83 2.75; Si -0.55 3.01 -0.39; O -2.07 2.61 0.03; O -2.15 0.18 -2.74; Si 2.15 -0.60 -2.70; O -2.67 -1.98 -1.34; Y -2.31 -2.66 0.73"}, "cell 2": {"from_its_crystal_eV": -5.05, "charge_correction_in_that_eV": 0.63, "film's_bonds_changed": {"broken": {"Y–O": 20, "Si–O": 1}, "made": {"Y–O": 17, "Si–O": 2}}, "neighbours_Å": "O 2.30, O 2.32, O 2.36, O 2.39, O 2.44, O 2.45, O 2.71", "guest's_Bader_charge_e": 1.63, "cell's_moment_μB": 0, "atoms_within_3.6_Å_of_the_guest_xyz": "O -1.34 -1.83 0.41; O 0.65 -0.50 2.17; O 2.23 -0.52 -0.55; O -0.63 -0.87 -2.14; O -1.02 1.94 -1.07; O 1.39 1.79 -0.92; O -1.35 1.54 1.78; Si 2.61 0.80 -1.37; O -3.23 -0.02 -0.26; O 1.59 -2.66 0.98; Si -2.90 -1.54 0.22; Si 0.36 2.71 -1.85; Y 0.49 1.51 2.96; Y -2.30 0.59 -2.40; Si 1.40 -1.89 2.43"}}}}, "charges_with_no_value": {"+1": "In r²SCAN an electron lies in the film, away from the guest, in most or all of the cells."}, "doubts": ["Some of these results are doubtful; see the notes after them."], "notes_on_the_results": {"doubts": ["At charge 0 in cell 1, in r²SCAN, r²SCAN+rVV10, PBEsol and HSE06, an electron lies in the film, away from the guest.", "At charge 0 in cell 2, the film ends 0.42 eV lower in r²SCAN once the guest is taken out again, and that gain isn't counted.", "At charge +2 in cell 1, the film ends 0.08 eV lower in r²SCAN once the guest is taken out again, and that gain isn't counted.", "At charge +2 in cell 2, the film ends 0.08 eV lower in r²SCAN once the guest is taken out again, and that gain isn't counted."]}, "run_times": ["the guest's starting places, by geometry alone, 2 runs: 7 to 8 s each on 4 vCPUs (AMD EPYC 9755).", "relaxations with a learned potential, and not DFT, 12 runs (111 atoms): 4 to 24 s each on one shared H100.", "relaxations at each charge, in r²SCAN at the searches' cutoff, in our DFT code, 2 runs (111 atoms): 47 to 54 s each on one H100.", "relaxations at each charge, in r²SCAN at the searches' cutoff, in our DFT code, 6 runs (111 atoms): 23 to 295 s each on 4 vCPUs (AMD EPYC 9755).", "relaxations of the film with the guest taken out, in r²SCAN at the searches' cutoff, in our DFT code, 4 runs (110 atoms): 181 to 447 s each on 4 vCPUs (AMD EPYC 9755).", "single points in r²SCAN, with the search for lower states, in our DFT code, 4 runs (110 atoms): 75 to 202 s each on 8 vCPUs (AMD EPYC 9755).", "single points in r²SCAN, then r²SCAN+rVV10, then PBEsol, with the search for lower states, in our DFT code, 6 runs (110 to 111 atoms): 135 to 249 s each on 8 vCPUs (AMD EPYC 9755, Intel Xeon).", "single points in HSE06, then DD-PBE0, with the search for lower states, in our DFT code, 2 runs (110 atoms): 15 to 20 s each on one H200.", "single points in HSE06, then DD-PBE0, with the search for lower states, in our DFT code, 4 runs (111 atoms): 20 to 24 s each on one H100.", "the free atom in r²SCAN, in our DFT code (1 atoms): 54 s on 8 vCPUs (AMD EPYC).", "the free atom in r²SCAN+rVV10, in our DFT code (1 atoms): 56 s on 8 vCPUs (AMD EPYC).", "the free atom in PBEsol, in our DFT code (1 atoms): 7 s on 8 vCPUs (AMD EPYC).", "the free atom in HSE06, in our DFT code (1 atoms): 33 s on 8 vCPUs (AMD EPYC).", "the free atom in DD-PBE0, in our DFT code (1 atoms): 93 s on 8 vCPUs (Intel Xeon).", "the guest's own crystal, relaxed in r²SCAN, in our DFT code (1 atoms): 35 s on 8 vCPUs (AMD EPYC).", "the guest's own crystal, relaxed in r²SCAN+rVV10, in our DFT code (1 atoms): 47 s on 8 vCPUs (AMD EPYC).", "the guest's own crystal, relaxed in PBEsol, in our DFT code (1 atoms): 14 s on 8 vCPUs (AMD EPYC)."]}